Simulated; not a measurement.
{"material": "amorphous Mg₄₈Al₂₇Si₁₅Ti₁₀ oxide", "family": "silicate, aluminate and oxynitride glasses", "design": {"Al": 27, "Mg": 48, "Sr": 0, "La": 0, "Y": 0, "Sc": 0, "Ta": 0, "Ti": 10, "nitrogen": 0}, "nominal_atomic_percent": {"Mg": 20.13, "Al": 11.32, "Si": 6.29, "Ti": 4.19, "O": 58.07}, "method": "A learned potential (a NEP fitted to r²SCAN) cooled 16 melts of about 401 atoms from 3502 K at 7 K/ps in LAMMPS. Anions were kept from pairing in the melts, and any percentage of N in the name is of the anions. The densities and neighbours are the potential's, at 300 K, over the 16 that stayed amorphous. The mean coordination counts the anions around a cation, which lie within 2.4 Å of Al, 2.7 Å of Mg, 2.1 Å of Si and 2.55 Å of Ti. The neighbours are counted in the same way. The rest are means over small cells, which the potential quenched faster. r²SCAN in the DFT code relaxed the atoms without spin, in a cell whose volume the potential had set, and HSE06 was run on the result. A gap lies between a cell's highest filled and lowest empty levels at Γ, so tail and defect states count. The formation energy is from the elements' crystals and O₂ and N₂ molecules, with no correction. The quench is many orders of magnitude faster than any real melt's, and the glass has no hydrogen or pores, so a deposited film may be denser or lighter. This composition may crystallise or unmix when it is really melted.", "check_against_measurements": {"summary": "This method's density was compared with 56 measurements on bulk silicate, aluminate and oxynitride glasses, of which 23 were new after the potential's last refit. It was 4% low on average and 11% low at worst, in the only glass with Ta, and a change between two glasses was off by 3.7% (root mean square). Only one glass had Ti, and every one with nitrogen also had Mg, Sr, Sc, Y or La. The number density is the same quantity over the known mean mass, so it has the same errors. No deposited film was compared, and nor was any gap, formation energy or coordination number.", "properties": {"density": {"bar": "met", "least_change_taken_as_resolved": "8%"}, "number density": {"bar": "met", "least_change_taken_as_resolved": "8%"}}}, "density_g_per_cm3": {"mean": 2.947, "standard_error": 0.01}, "atoms_per_nm3": {"mean": 84.482, "standard_error": 0.297}, "mean_coordination": {"mean": 4.651, "standard_error": 0.014}, "formation_energy_ev_per_atom": {"mean": -2.994, "standard_error": 0.007}, "r2scan_gap_ev": {"mean": 3.55, "standard_error": 0.098}, "hse06_gap_ev": {"mean": 4.896, "standard_error": 0.099}, "each_glass_density_g_per_cm3": [2.97, 2.971, 2.928, 2.965, 2.92, 2.981, 2.95, 2.943, 2.923, 2.836, 3.008, 2.937, 2.907, 3.005, 2.976, 2.939], "neighbours": {"Al": {"O": {"number": 4.274, "distance_angstrom": 1.805}}, "Mg": {"O": {"number": 4.956, "distance_angstrom": 2.097}}, "Si": {"O": {"number": 4.0, "distance_angstrom": 1.636}}, "Ti": {"O": {"number": 5.186, "distance_angstrom": 1.953}}}, "small_cells": {"asked": 6, "relaxed": 6, "with_hse06": 6, "whose_relaxation_ended_early": 0, "with_crystalline_order": 0}, "run_times": ["a learned potential's quench at 7 K/ps in LAMMPS, 4 melts to a run, 4 runs (396 to 403 atoms): 4,832 to 4,891 s each on 4 vCPUs (AMD EPYC).", "a learned potential's quench of 6 small cells in LAMMPS (81 atoms): 239 s on 4 vCPUs (AMD EPYC).", "r²SCAN relaxation, 6 runs (79 to 83 atoms): 29 to 196 s each on 16 vCPUs (AMD EPYC, Intel Xeon).", "r²SCAN single point, 6 runs (79 to 83 atoms): 8 to 26 s each on 16 vCPUs (AMD EPYC, Intel Xeon).", "HSE06 single point, 6 runs (79 to 83 atoms): 29 to 112 s each on 16 vCPUs (AMD EPYC)."]}